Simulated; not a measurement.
{"formula": "Na3Pu2VSe6", "space_group": "C2/m", "property": "electric field gradients and quadrupole couplings", "method": {"name": "r²SCAN", "program": "dft", "known_error": "In our tests on 74 crystals, none a known magnet or with a U, 83 quadrupole couplings lay typically 10% from the measured ones, but small ones can be far off, and in four salts with nearly degenerate d orbitals Fe's Mössbauer splittings were mostly 1.6 to 3 times too large."}, "notes": ["The gradients are for atoms at rest. Vzz is the tensor's principal value of largest size. A coupling is the size of eQVzz/h, for the isotope's tabulated quadrupole moment Q (Stone, IAEA, INDC(NDS)-0833, 2021). A site's number counts its element's sites in the structure's order.", "Spin–orbit coupling is left out, which can move the gradients at and beside Pu. In our tests it moved some heavy elements' by next to nothing, and Bi's in Bi₂Se₃ by over half.", "The gradients are those of the magnetic state, whose order, uneven filling of the orbitals or slight distortion can give a site a gradient or an asymmetry that the structure's symmetry forbids. Where it makes a site's atoms differ, the largest is given. An NQR line leaves out the hyperfine field of that order, which would split it.", "The remaining notes are on the crystal's structure and ground state.", "A partly filled 5f shell has several states in r²SCAN, and a calculation can end in one that is up to 0.1 eV per atom above the lowest, with another gap and another ranking of the magnetic orders.", "r²SCAN puts the filled 5f levels of plutonium too high and the empty ones too low, which can close a gap, and then makes its magnetic order unreliable.", "r²SCAN can give a metal moments that are too large, or that the real one lacks, and can choose the wrong order."], "caution": "Some of these results are doubtful; see the notes after them.", "structure": {"cell": {"a": 7.001, "b": 12.317, "c": 7.301, "beta": 109.02}, "sites": [["Na", "2a", 0, 0, 0], ["Na", "4g", 0, 0.3304, 0], ["Pu", "4h", 0, 0.1653, 0.5], ["V", "2d", 0, 0.5, 0.5], ["Se", "4i", 0.2613, 0, 0.7268], ["Se", "8j", 0.2309, 0.3433, 0.7246]], "relaxed_in": "r²SCAN", "starting_structure": "a calculated one from the Alexandria database"}, "values": {"sites": {"Na1": {"Vzz_1e21_V_per_m2": 0.41, "asymmetry": 0.77, "Vzz_axis": "towards a neighbouring Se", "isotope": "23Na", "quadrupole_coupling_size_MHz": 1.02, "highest_NQR_line_MHz": 0.56}, "Na2": {"Vzz_1e21_V_per_m2": -0.34, "asymmetry": 0.05, "Vzz_axis": "at 19° to its shortest bond (to Se)", "isotope": "23Na", "quadrupole_coupling_size_MHz": 0.853, "highest_NQR_line_MHz": 0.427}, "Pu": {"Vzz_1e21_V_per_m2": null}, "V": {"Vzz_1e21_V_per_m2": 1.16, "asymmetry": 0.3, "isotope": "51V", "quadrupole_coupling_size_MHz": 1.46, "highest_NQR_line_MHz": 0.309}, "Se1": {"Vzz_1e21_V_per_m2": 6.36, "asymmetry": 0.24}, "Se2": {"Vzz_1e21_V_per_m2": 5.74, "asymmetry": 0.3}}}, "ground_state": {"method": "r²SCAN", "program": "dft", "energy_above_hull_meV_per_atom": 22, "magnetic_order": "ferromagnetic", "kind_of_order_is_decided_in_this_method": false}, "notes_on_the_results": {"notes": ["In 10²¹ V/m², Vzz comes out as +22.9 (asymmetry 0.48) at Pu. That isn't given as a value, since the f shell may be partly filled, and this calculation can't be relied on for which of its orbitals are filled.", "At V, Se1 and Se2, a coarser mesh of k-points may change the gradient by up to a quarter, or by 0.04 × 10²¹ V/m² where it is small.", "The remaining notes are on the crystal's structure and ground state.", "The ground state's moments on plutonium are the spins alone, without the orbital moments that spin–orbit coupling brings. The real moments on plutonium, and their order, may be quite different, or they may vanish.", "The magnetic order is undecided, since the lowest states are too close to rank with confidence.", "The ground state's bands, in r²SCAN, touch or overlap only slightly, and that functional can close a real gap.", "Spin–orbit coupling takes the ground state's density of states at the Fermi level from 0.17 to 0.31 per eV per atom."]}, "run_times": {"this_property": ["r²SCAN single point with electric field gradients, 2 runs (12 atoms, spin-polarised): 2.1 min (648 k-points) and 2.7 min (288 k-points) on 16 vCPUs."]}}